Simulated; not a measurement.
{"formula": "K3Mo10O30", "space_group": "C2/m", "property": "sound speeds, the Debye temperature, and rough estimates of the thermal conductivity", "method": {"name": "Christoffel's equation for sound, starting from the crystal as relaxed in r²SCAN", "program": "VASP 6.6.1", "in_general": "The elastic constants, from strained cells in the ground state's own method, give the speeds and the Debye temperature. Cahill's model gives the conductivity of a glass, and Slack's formula a rough one for the crystal, with no scattering calculated and the anharmonicity guessed from Poisson's ratio. In our test on 51 measured crystals, with r²SCAN's elastic constants, Slack's was typically off by a factor of 2.6, either way. The ground state's own program gives the stresses. Our own scripts fit the elastic constants to them, and apply the published formulas."}, "values": {"longitudinal_sound_speed_of_a_polycrystal_in_km/s": null, "shear_sound_speed_of_a_polycrystal_in_km/s": null, "Debye_mean_of_the_sound_speeds_in_km/s": null, "highest_sound_speed_in_any_direction_in_km/s": null, "lowest_sound_speed_in_any_direction_in_km/s": null, "acoustic_impedance_of_a_polycrystal_in_MRayl": null, "Debye_temperature_from_the_elastic_constants_in_K": null, "least_lattice_thermal_conductivity_at_300_K_by_Cahill's_model_in_W/(m_K)": null, "lattice_thermal_conductivity_at_300_K_by_Slack's_formula_in_W/(m_K)": null}, "structure": {"cell": {"a": 18.465, "b": 7.533, "c": 10.001, "beta": 118.6}, "sites": [["K", "2a", 0, 0, 0], ["K", "4i", 0.3147, 0, 0.778], ["Mo", "4i", 0.2744, 0, 0.3268], ["Mo", "8j", 0.0789, 0.2449, 0.4559], ["Mo", "8j", 0.1382, 0.2506, 0.8466], ["O", "4e", 0.25, 0.25, 0], ["O", "4i", 0.0797, 0, 0.4884], ["O", "4i", 0.142, 0, 0.8303], ["O", "4i", 0.1818, 0, 0.1649], ["O", "4i", 0.2515, 0, 0.4733], ["O", "4i", 0.3446, 0, 0.1886], ["O", "4i", 0.4134, 0, 0.5094], ["O", "8j", 0.0378, 0.2532, 0.6469], ["O", "8j", 0.0894, 0.28, 0.9508], ["O", "8j", 0.0998, 0.2454, 0.3089], ["O", "8j", 0.1847, 0.2583, 0.6592]], "relaxed_in": "r²SCAN", "starting_structure": "a measured one from the Crystallography Open Database"}, "notes_on_the_results": {"notes": ["Sound, from the elastic constants by VASP's r²SCAN: not settled, since a strained cell's calculation failed."]}, "run_times": {"this_calculation": ["The learned potential PET-OMat, finite-difference Hessian to precondition DFT's relaxation, 5 runs (43 atoms): 15 to 19 s each on 4 vCPUs (AMD EPYC), summing to 83 s.", "VASP, r²SCAN relaxation in a fixed cell for the elastic constants, 4 runs (43 atoms, 294 k-points): from 3.5 h (6 steps) to 5.6 h (7 steps) on 32 vCPUs, summing to 16 h.", "VASP, r²SCAN relaxation in a fixed cell for the elastic constants, unfinished (43 atoms, 294 k-points): 13 h on 32 vCPUs (AMD EPYC).", "Together these used 924 vCPU-hours."]}}